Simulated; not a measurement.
{"formula": "Ni5AlP2", "space_group": "Immm", "property": "orbital make-up of the electronic states", "method": {"name": "r²SCAN, with Löwdin's projections of the states", "program": "our DFT code", "known_error": "In our tests on 61 crystals, our DFT code and VASP agreed within 0.05 eV on a centre and 1 point on a share nine times in ten, but another choice of orbitals often changes a share by 10 to 60% of itself, and typically moves a centre by 0.1 eV, or by 0.3 for an early metal's d and 0.7 for a metal's p."}, "notes": ["Our DFT code projects the states on free atoms' orbitals, made orthogonal by Löwdin's method, and our own script averages over energy, so counts and shares are approximate.", "A shell's centre is the mean energy of the middle 80% of its filled states, over all its element's atoms, and its marks are the means around their 10% and 90% points. Its count includes its share of the bonds, so a formally empty shell has one too.", "Energies are from the Fermi level, and states are counted down to −12 eV, or −17 for Al 3p and P 3p. A shell may have gaps between its marks, so its centre is a mean and needn't be a level. Weight in a distant band can pull a mark far out, and the centre too.", "Densities of states are of both spins, and are converged to about 5%, except beside narrow peaks and in dips. Those at the Fermi level are averaged over about 0.1 eV, so beside a steep edge they take in its tail.", "The rest of the states lies in shells that aren't named, such as most elements' outer s, or in no orbital, as between the atoms. Most metals' empty p shells aren't projected on, so their neighbours' counts and shares take in part of that weight."], "values": {"filled_shells": {"Ni 3d": {"electrons_per_atom": 8.9, "centre_eV": -2.4, "lower_mark_eV": -4.5, "upper_mark_eV": -0.9}, "Al 3p": {"electrons_per_atom": 2.3, "centre_eV": -4.13, "lower_mark_eV": -8.5, "upper_mark_eV": -1.3}, "P 3p": {"electrons_per_atom": 3.7, "centre_eV": -5.34, "lower_mark_eV": -7.6, "upper_mark_eV": -1.7}}, "states_at_the_fermi_level_per_eV_per_atom": 0.57, "mean_states_per_eV_per_atom_in_ranges_from_the_fermi_level": {"−1.5 to 0 eV": 1.02, "−0.3 to 0 eV": 0.64, "0 to 0.3 eV": 0.49, "0 to 1.5 eV": 0.37}, "shares_at_the_fermi_level_percent": {"Ni 3d": 65, "P 3p": 18, "Al 3p": 6, "the rest": 11}, "states_at_the_fermi_level_per_eV_per_atom_of_its_element": {"Ni 3d": 0.59, "Al 3p": 0.25, "P 3p": 0.42}}, "structure": {"cell": {"a": 3.505, "b": 5.044, "c": 10.618}, "sites": [["Ni", "2a", 0, 0, 0], ["Ni", "8l", 0, 0.2522, 0.3722], ["Al", "2d", 0.5, 0, 0.5], ["P", "4i", 0, 0, 0.2051]], "relaxed_in": "r²SCAN", "starting_structure": "a calculated one from the Alexandria database"}, "ground_state": {"method": "r²SCAN", "program": "our DFT code", "energy_above_hull_meV_per_atom": 82, "magnetic_order": "none"}, "notes_on_the_results": {"notes": ["Within 1.5 eV of the Fermi level the density of states, per eV and atom and averaged over about 0.1 eV, is highest (2.10) at −1.30 eV. Within 1.5 eV of the Fermi level it is lowest (0.23) at +1.30 eV."]}, "run_times": {"this_property": ["Our DFT code, r²SCAN single point with density of states (8 atoms, 11×11×11 k-mesh, 20×20×20 k-mesh for the density of states): 60 s on 16 vCPUs (Intel Xeon)."]}}